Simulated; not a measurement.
{"formula": "La8GeP3Te4", "space_group": "R-3m", "property": "orbital make-up of the electronic states", "method": {"name": "r²SCAN+rVV10, with Löwdin's projections of the states", "program": "our DFT code", "known_error": "In our tests on 61 crystals, our DFT code and VASP agreed within 0.05 eV on a centre and 1 point on a share nine times in ten, but another choice of orbitals often changes a share by 10 to 60% of itself, and typically moves a centre by 0.1 eV, or by 0.3 for an early metal's d and 0.7 for a metal's p."}, "notes": ["Our DFT code projects the states on free atoms' orbitals, made orthogonal by Löwdin's method, and our own script averages over energy, so counts and shares are approximate.", "A shell's centre is the mean energy of the middle 80% of its filled states, over all its element's atoms, and its marks are the means around their 10% and 90% points. Its count includes its share of the bonds, so a formally empty shell has one too.", "Energies are from the Fermi level, and states are counted down to −12 eV, or −17 for La 5d, Ge 4s, Ge 4p, P 3p, Te 5s and Te 5p. A shell may have gaps between its marks, so its centre is a mean and needn't be a level. Weight in a distant band can pull a mark far out, and the centre too.", "Densities of states are of both spins, and are converged to about 5%, except beside narrow peaks and in dips. Those at the Fermi level are averaged over about 0.1 eV, so beside a steep edge they take in its tail.", "The rest of the states lies in shells that aren't named, such as most elements' outer s, or in no orbital, as between the atoms. Most metals' empty p shells aren't projected on, so their neighbours' counts and shares take in part of that weight.", "The d shell of La is wide enough to take in part of the neighbours' states, so its weight in the filled states and at the Fermi level can be too high.", "The f shell of La is empty in the free atom, so its count is mixed in from other states, and its weight in the filled states and at the Fermi level depends much on the projection.", "These states are calculated without spin–orbit coupling, which would split Te 5p."], "values": {"filled_shells": {"La 5d": {"electrons_per_atom": 2.0, "centre_eV": null, "lower_mark_eV": null, "upper_mark_eV": -0.5}, "La 4f": {"electrons_per_atom": 0.2, "centre_eV": -2.18, "lower_mark_eV": -5.1, "upper_mark_eV": -0.3}, "Ge 4s": {"electrons_per_atom": 1.3, "centre_eV": -7.69, "lower_mark_eV": -7.7, "upper_mark_eV": -7.2}, "Ge 4p": {"electrons_per_atom": 3.0, "centre_eV": -1.37, "lower_mark_eV": -2.1, "upper_mark_eV": -1.1}, "P 3p": {"electrons_per_atom": 3.8, "centre_eV": -2.57, "lower_mark_eV": -3.5, "upper_mark_eV": -2.2}, "Te 5s": {"electrons_per_atom": 1.6, "centre_eV": -11.78, "lower_mark_eV": -11.9, "upper_mark_eV": -11.6}, "Te 5p": {"electrons_per_atom": 4.4, "centre_eV": -3.5, "lower_mark_eV": -4.3, "upper_mark_eV": -2.4}}, "states_at_the_fermi_level_per_eV_per_atom": 0.42, "mean_states_per_eV_per_atom_in_ranges_from_the_fermi_level": {"−1.5 to 0 eV": 0.35, "−0.3 to 0 eV": 0.34, "0 to 0.3 eV": 0.44, "0 to 1.5 eV": 0.73}, "shares_at_the_fermi_level_percent": {"La 5d": 77, "La 4f": 10, "Te 5p": 4, "P 3p": 3, "Ge 4p": 2, "the rest": 4}, "states_at_the_fermi_level_per_eV_per_atom_of_its_element": {"La 5d": 0.65, "La 4f": 0.084, "Ge 4s": 0.002, "Ge 4p": 0.14, "P 3p": 0.057, "Te 5s": 0.002, "Te 5p": 0.074}}, "structure": {"cell": {"a": 8.786, "c": 22.233}, "sites": [["La", "6c", 0, 0, 0.2606], ["La", "18h", 0.1658, 0.8342, 0.593], ["Ge", "3a", 0, 0, 0], ["P", "9e", 0.5, 0, 0], ["Te", "3b", 0, 0, 0.5], ["Te", "9d", 0.5, 0, 0.5]], "relaxed_in": "r²SCAN+rVV10", "starting_structure": "a calculated one from the Alexandria database"}, "ground_state": {"method": "r²SCAN+rVV10", "program": "our DFT code", "energy_above_hull_meV_per_atom": 0, "magnetic_order": "none"}, "notes_on_the_results": {"notes": ["Part of La 5d lies far down, among the s bands, which pull its lower mark down to −8.1 eV, and can pull its centre too, which comes out at −2.83 eV, so neither is given as a value.", "Within 1.5 eV of the Fermi level the density of states, per eV and atom and averaged over about 0.1 eV, is highest (1.52) at the upper end of that range. Within 1.5 eV of the Fermi level it is lowest (0.042) at −0.90 eV."]}, "run_times": {"this_property": ["Our DFT code, r²SCAN+rVV10 single point with density of states (16 atoms, 5×5×5 k-mesh, 9×9×9 k-mesh for the density of states): 52 s on 16 vCPUs (AMD EPYC)."]}}